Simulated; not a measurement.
{"formula": "KAgSeCl6", "space_group": "P312", "property": "electric field gradients and quadrupole couplings", "method": {"name": "r²SCAN+rVV10", "program": "dft", "known_error": "These runs use's own PAW data, which differ from the ground state's."}, "notes": ["The gradients are for atoms at rest. Vzz is the tensor's principal value of largest size. A coupling is the size of eQVzz/h, for the isotope's tabulated quadrupole moment Q (Stone, IAEA, INDC(NDS)-0833, 2021).", "The remaining notes are on the crystal's structure and ground state.", "r²SCAN+rVV10 puts Cu's and Ag's filled d levels too high, so such a compound's gap is typically 1 to 2 eV too narrow, and can close."], "structure": {"cell": {"a": 6.787, "c": 6.373}, "sites": [["K", "1a", 0, 0, 0], ["Ag", "1d", "1/3", "2/3", 0.5], ["Se", "1f", "2/3", "1/3", 0.5], ["Cl", "6l", 0.3859, 0.0328, 0.7202]], "relaxed_in": "r²SCAN+rVV10", "starting_structure": "a calculated one from the Alexandria database"}, "values": {"sites": {"K": {"Vzz_1e21_V_per_m2": -0.38, "asymmetry": 0.0, "isotope": "39K", "quadrupole_coupling_size_MHz": 0.553, "highest_NQR_line_MHz": 0.277}, "Ag": {"Vzz_1e21_V_per_m2": 2.63, "asymmetry": 0.0}, "Se": {"Vzz_1e21_V_per_m2": -0.013, "asymmetry": 0.0}, "Cl": {"Vzz_1e21_V_per_m2": 21.2, "asymmetry": 0.27, "Vzz_axis": "towards a neighbouring Se", "isotope": "35Cl", "quadrupole_coupling_size_MHz": 41.9, "highest_NQR_line_MHz": 21.2}}}, "ground_state": {"method": "r²SCAN+rVV10", "program": "dft", "energy_above_hull_meV_per_atom": 66, "magnetic_order": "none"}, "notes_on_the_results": {"notes": ["By Löwdin's projections in the DFT code, Cl's p orbital along the axis of Vzz holds 1.55 electrons, and the two across it 1.94 each on average. These counts move charge from anions to cations, so they compare only between sites with like neighbours, and to about 0.03 electron. In our tests such counts followed large changes of a gradient, but not always those of about 10%.", "The remaining notes are on the crystal's structure and ground state.", "The crystal's relaxation began in space group C2 with 9 atoms in the primitive cell, and ended within 0.03 Å of the higher symmetry of space group P312."]}, "run_times": {"this_property": ["r²SCAN+rVV10 single point with electric field gradients (9 atoms, 144 k-points): 24 s on 4 vCPUs (Intel Xeon).", "r²SCAN+rVV10 single point (9 atoms, 144 k-points): 70 s on 4 vCPUs (Intel Xeon).", "Together these used 6.3 vCPU-minutes."]}}